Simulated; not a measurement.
{"formula": "Hf3N4", "space_group": "I-43d", "property": "pair of antisites", "of": {"defect": "Hf and N on each other's sites", "ends_as": "another defect, in which an exchanged atom lies far from the site that it was given", "charge": 0}, "method": {"name": "r²SCAN supercell, relaxed in a fixed cell", "program": "dft", "known_error": "It wasn't checked against measurement; in seven tests a larger cell changed it by up to 0.34 eV, and may change it by more where the two atoms aren't neighbours or leave their sites."}, "notes": ["Two nearby atoms of unlike elements, from among Hf and N, were exchanged in a supercell of 112 atoms that repeats every 11.6 Å, and all atoms were relaxed in the fixed cell.", "Only the neutral defect was calculated, though in a crystal with a gap a charged one may cost less.", "The values leave out spin–orbit coupling.", "The remaining notes are on the crystal's structure and ground state.", "The measured crystal that matches it was made under high pressure, and may be only metastable at normal pressure.", "A real form can lie above another if it is made at high pressure or temperature. DFT can also misrank two forms, as r²SCAN puts rutile above anatase, and hcp Co above bcc.", "The gap in r²SCAN is typically 20 to 30% too narrow, by our tests.", "With spin–orbit coupling a gap in r²SCAN is usually too narrow, so it needn't be nearer the real one than the gap without."], "caution": "Some of these results are doubtful; see the notes after them.", "values": {"energy_to_exchange_two_nearby_atoms_eV": 16.36}, "structure": {"cell": {"a": 6.708}, "sites": [["Hf", "12a", 0.375, 0, 0.25], ["N", "16c", 0.0649, 0.0649, 0.0649]], "relaxed_in": "r²SCAN", "starting_structure": "a measured one from the Crystallography Open Database"}, "ground_state": {"method": "r²SCAN", "program": "dft", "energy_above_hull_meV_per_atom": 87, "magnetic_order": "none"}, "notes_on_the_results": {"notes": ["The cheapest pair that stays exchanged is Hf–N (3.82 Å), whose exchange takes 16.36 eV.", "The exchanged N ends 1.3 Å from the site that it was given, so the energy is that of what the swap turns into, and not of a plain pair of antisites. The distances that shorten by 0.4 Å or more, to under 3.6 Å, are 2 Hf–N from 2.46 to 1.93 Å, 1 Hf–N from 2.46 to 2.06 Å, 3 Hf–N from 2.63 to 2.09 Å, 1 Hf–N from 2.90 to 2.13 Å, 3 Hf–N from 3.14 to 2.17 Å, 1 Hf–Hf from 3.75 to 3.13 Å and 16 more, which may include new bonds. Besides, 2 N and 3 Hf move by 1.0 to 1.3 Å.", "The crystal's gap in r²SCAN is 1.36 eV, and the swap leaves 2.0 electrons in it, about 0.5 eV above the valence band.", "A learned potential (PET-OMat) gave DFT its first guess. It also pushed the atoms around this pair to look for other minima, and the lowest that it reached in that way went back in DFT. Hf–N (2.46 Å), Hf–N (2.19 Å) and Hf–N (4.33 Å) don't count, since on relaxing one of the two atoms goes back to its own site, or to another site of its element, or a like atom takes the site that it left. The relaxation kept any symmetry that the pair has, which may be all that stops its atoms from going back.", "The remaining notes are on the crystal's structure and ground state.", "The crystal lies 87 meV per atom above another structure of this formula, one from OQMD in space group C2/m."]}, "run_times": {"this_property": ["The learned potential PET-OMat, relaxations of a supercell with an antisite pair, 2 runs (112 atoms, 2 defect positions): 38 to 86 s each on 16 vCPUs.", "r²SCAN relaxation in a fixed cell, 6 runs (112 atoms, 2×2×2 k-mesh): from 1.7 min (5 steps) to 13 min (34 steps) on 16 vCPUs (AMD EPYC), summing to 34 min.", "r²SCAN single point, 11 runs (112 atoms): from 2.3 min (2×2×2 k-mesh, spin-polarised) to 6.5 min (3×3×3 k-mesh) on 16 vCPUs (AMD EPYC), summing to 33 min.", "r²SCAN single point (14 atoms, 6×6×6 k-mesh): 11 s on 4 vCPUs (AMD EPYC).", "Together these used 18 vCPU-hours.", "Its runs, timed or not, include those on the perfect crystal."]}}